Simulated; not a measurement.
{"formula": "Tm4O4(BO3)Cl", "space_group": "P2_1/c", "property": "point defect", "of": {"defect": "Cl vacancy"}, "method": {"name": "r²SCAN supercell at one k-point, searched from several starting structures in PBEsol, corrected for its size, and set against HSE06's band edges", "program": "VASP 6.6.1, with our DFT code for the band edges and the permittivity, and pydefect 0.10.1 for the correction", "known_error": "Seven anion vacancies' levels were 0.6 eV from measured ones on average; formation energies were 0.5 eV off for Schottky and Frenkel pairs, nearly all in halides, and a like calculation of neutral oxygen vacancies was 0.8 eV off."}, "notes": ["Charges from +1 to −1 were calculated, in a supercell of 104 atoms whose images lie 11.5 Å apart. There, at one mean-value k-point, away from Γ, VASP relaxed six defect structures with PBEsol, and then, with r²SCAN, the best at each charge that the defect held. A relaxation stops, often at its first step in the second functional, once it is predicted to gain under 4 meV more in the first or 8 meV in the second, and that gain is counted. One that runs out of steps may have up to 50 meV left. The size correction (after Kumagai and Oba) uses a static permittivity of 9.2 to 12.7 by axis.", "Aligned by the mean electrostatic potential, HSE06's valence-band top lies 0.73 eV below r²SCAN's, and its conduction-band bottom 0.27 eV above r²SCAN's, whose gap is 5.53 eV with the supercell's settings. The 4f electrons of Tm are held in the core, so any band edge, level or trapping that they would bring is left out. Unless it is said below, a deep level stays put while those edges move, so its depth changes by that edge's shift.", "The remaining notes are on the crystal's structure and ground state.", "Tm is calculated as trivalent, with its 4f electrons held in the core, so their moment and levels are left out. Its PAW file is pslibrary's, regenerated with an added f projector that was set by agreement with VASP.", "Tm's empty 4f level may really lie below the conduction band, and narrow the gap.", "The gap in r²SCAN is usually too narrow, unless a real 4f level lies inside it."], "caution": "Some of these results are doubtful; see the notes after them.", "values": {"host_band_gap_eV": 6.53, "stable_charges": [1, 0, -1], "further_charges_may_be_stable": true, "transition_levels": [{"charges": "+1/0", "above_valence_band_eV": 4.78, "below_conduction_band_eV": 1.75}, {"charges": "0/-1", "above_valence_band_eV": 5.51, "below_conduction_band_eV": 1.02}], "formation_energy_with_fermi_level_at_valence_band_top_eV": {"+1": -2.91, "0": 1.86, "-1": 7.37}, "formation_energy_with_fermi_level_in_mid_gap_eV": 0.35, "growth_for_these_energies": {"favours_the_defect": "most", "chemical_potentials_from_elements_at_0_K_eV": {"Cl": -2.86}, "in_equilibrium_with": ["solid Tm₂O₃ from the Materials Project", "solid TmBO₃ (structure by analogy)", "solid TmOCl from the Materials Project", "solid B₆O from the Materials Project"]}, "opposite_growth": {"chemical_potentials_from_elements_at_0_K_eV": {"Cl": -1.2}, "in_equilibrium_with": ["Cl₂ gas at 1000 K and 1 bar"], "adds_to_formation_energy_eV": 1.66}, "unpaired_electrons": {"+1": 0, "0": 1, "-1": 0}, "capture_of_a_carrier": {"charge_before": 0, "captures": "hole", "zero_phonon_line_eV": 4.78, "relaxation_energy_eV": 1.01, "mean_phonon_energy_meV": 48, "huang_rhys_factor": 21.1, "classical_barrier_to_nonradiative_capture_eV": 3.51, "emission_peak_if_radiative_eV": 3.77, "emission_width_at_300_K_eV": 0.61}}, "structure": {"cell": {"a": 8.403, "b": 7.875, "c": 11.953, "beta": 118.92}, "sites": [["Tm", "4e", 0.0677, 0.1403, 0.4184], ["Tm", "4e", 0.0722, 0.6169, 0.4067], ["Tm", "4e", 0.295, 0.1239, 0.7768], ["Tm", "4e", 0.3178, 0.6147, 0.7778], ["B", "4e", 0.3701, 0.1317, 0.0859], ["O", "4e", 0.04, 0.1226, 0.5971], ["O", "4e", 0.0765, 0.6205, 0.5928], ["O", "4e", 0.1809, 0.1176, 0.2825], ["O", "4e", 0.1874, 0.6374, 0.2716], ["O", "4e", 0.2705, 0.1091, 0.9559], ["O", "4e", 0.3869, 0.2072, 0.6334], ["O", "4e", 0.4415, 0.5022, 0.6674], ["Cl", "4e", 0.3802, 0.6552, 0.0293]], "relaxed_in": "r²SCAN", "starting_structure": "a calculated one from the Materials Project"}, "ground_state": {"method": "r²SCAN", "program": "our DFT code", "energy_above_hull_meV_per_atom": 2, "magnetic_order_without_4f_moments": "none"}, "notes_on_the_results": {"notes": ["At a charge of +1, its 5 nearest Tm (at first 2.81 to 3.27 Å away) move about 0.1 Å outwards, and its 9 nearest O (at first 3.07 to 3.42 Å away) move by up to 0.5 Å inwards. At a charge of 0, with one unpaired electron and 51% of the atoms' spin on two Tm, its 5 nearest Tm (at first 2.81 to 3.27 Å away) move by under 0.05 Å on average, and its 9 nearest O (at first 3.07 to 3.42 Å away) move by up to 0.2 Å inwards. At a charge of −1, its 5 nearest Tm (at first 2.81 to 3.27 Å away) move about 0.1 Å inwards, and its 9 nearest O (at first 3.07 to 3.42 Å away) move about 0.05 Å outwards.", "The competing phases have Tm only as trivalent, so a real phase with another valence could raise the defect's least cost. These energies put the crystal 2 meV per atom above its competing phases of other formulas, which is within the functional's error, so it is taken as level with them, which narrows the chemical potentials' range or fixes them.", "At a charge of 0 the defect can capture a hole from the valence-band top, which frees 4.78 eV. The atoms then move, by 3.8 amu^½ Å in mass-weighted distance, and give 1.01 eV to phonons, so the emission peaks at 3.77 eV. Of that relaxation, 0.34 eV is the correction for the cell's size, mostly for the ions' polarisation beyond it. The motion and its forces are only those within the cell. By the forces that set off that motion, the phonons' mean energy is 48 meV, and so the Huang–Rhys factor is 21. That makes the band 0.52 eV wide at half its height in the cold, and 0.61 eV at 300 K. The two states' parabolas cross 3.5 eV up, which is the classical barrier to capture without light. Any error in HSE06's gap passes into these energies. Stiff modes rule the phonons' mean energy, so the Huang–Rhys factor is a lower bound. The hole is taken from its band's edge, though by this method it first traps itself in this crystal, by 0.88 eV, which would lower the zero-phonon line by as much. In our tests in GaN, this method's emission peaks were 0.15 to 0.9 eV too low.", "With the Fermi level at the valence-band top, O on Cl's site and a distant vacancy of O together cost 1.6 eV less, so there this vacancy may turn into such a pair.", "Cl₂ and O₂ are taken as no richer than at 1000 K and 1 bar, and all else is at 0 K. With the Fermi level less than 2.91 eV above the valence-band top its energy is below zero, so it would form until it had pushed the Fermi level back.", "HSE06 often makes so wide a gap too narrow, by a few tenths of an eV or, in the widest, by over 2 eV, so levels may lie further from one edge or both than is given, and one just inside the true gap may be missed. The edges' error also passes into the formation energies of charged states, and of those with a shallow or localised carrier."]}, "run_times": {"this_property": ["Our DFT code, r²SCAN single point (52 atoms, 18 k-points): 16 s on 16 vCPUs (AMD EPYC).", "Our DFT code, HSE06 single point with band energies (52 atoms, 12 k-points, bands at 1 k-point): 3.5 min on 32 vCPUs (AMD EPYC).", "Our DFT code, r²SCAN single point with band energies (52 atoms, 30 k-points, bands at 4 k-points): 17 s on 16 vCPUs (AMD EPYC).", "Our DFT code, r²SCAN DFPT Γ-point phonons, permittivity and Born charges with their ground state (52 atoms, 18 k-points, 32-point k-mesh for the field's response in a reduced basis): 62 min on 16 vCPUs (AMD EPYC).", "pydefect, finite-size charge corrections, 7 runs: 2 to 3 s each on 4 vCPUs (Intel Xeon), summing to 15 s.", "Its runs, timed or not, include those on the perfect crystal, and any on an element, but not those behind its hull of competing phases."]}}